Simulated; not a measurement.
{"formula": "SnNb(PO4)3", "space_group": "R3c", "property": "surface energy and band edges", "of": {"face": "(1 0 -1 4)", "terminations": ["NbO2, with O at 0.34 Å beneath it as cut", "SnO2, with O at 0.41 Å beneath it as cut"]}, "method": {"name": "r²SCAN on a slab", "program": "dft"}, "notes": ["The cut breaks 3.7 Nb–O (1.94 Å) and 3.7 Sn–O (2.01 Å) bonds per nm², for the two new faces together.", "The slab's two sides differ, so its energy and stress are their means, and any pair of numbers is in the order of the terminations.", "The slab is bare and stoichiometric. A learned potential (PET-OMat) chose its cut.", "The values leave out spin–orbit coupling.", "The remaining notes are on the crystal's structure and ground state.", "In a wide-gap oxide of Ti, V, Nb, Ta, Mo or W, the gap in r²SCAN is typically 0 to 15% below the measured edge of absorption, by our tests."], "caution": "Some of these results are doubtful; see the notes after them.", "structure": {"cell": {"a": 8.679, "c": 22.461}, "sites": [["Sn", "6a", 0, 0, -0.0006], ["Nb", "6a", 0, 0, 0.2125], ["P", "18b", 0.0028, 0.2862, 0.1044], ["O", "18b", 0.0368, 0.2013, 0.7609], ["O", "18b", 0.0392, 0.209, 0.0493], ["O", "18b", 0.1575, 0.4716, 0.1132], ["O", "18b", 0.1666, 0.4689, 0.8259]], "relaxed_in": "r²SCAN", "starting_structure": "a calculated one from the Materials Project", "slab": {"atoms": 170, "thickness_A": 22.5, "surface_cell": {"a": 8.68, "b": 12.51, "gamma": 90.0}}}, "values": {"mean_surface_energy_J_per_m2": null, "ionisation_energy_eV": null, "electron_affinity_eV": null}, "ground_state": {"method": "r²SCAN", "program": "dft", "energy_above_hull_meV_per_atom": 0, "magnetic_order": "none"}, "notes_on_the_results": {"notes": ["As cut, the slab has an electric field inside, from a polar cut or from charge that passes between its sides, and it wasn't relaxed. Another termination of this face needn't have one. Such a field tilts a slab's levels, and makes its energy depend on its thickness. So its figures are unreliable, and none is given as a value."], "on_the_method": {"known_error": "None applies, since it gives no value."}}, "run_times": {"this_property": ["The learned potential PET-OMat, first guess at the structure, which DFT may not use (34 atoms): 11 s on 4 vCPUs (AMD EPYC).", "The learned potential PET-OMat, screening and relaxations of candidate slabs, 6 runs: from 3.8 min (at most 128 atoms, 1 face) to 17 min (at most 200 atoms, 5 faces) on 16 vCPUs (AMD EPYC), summing to 61 min.", "r²SCAN single point, 22 runs: from 14 s (34 atoms, 42 k-points) to 10 min (170 atoms, 24 k-points, cell with vacuum) on 16 vCPUs, summing to 64 min.", "r²SCAN single point, 3 runs (34 atoms, 36 k-points): 45 s to 1.7 min each on 4 vCPUs (Intel Xeon), summing to 3.8 min.", "r²SCAN relaxation in a fixed cell, 5 runs (cell with vacuum): from 44 s (68 atoms, 4 k-points, 10 steps) to 5.7 min (102 atoms, 20 k-points, 12 steps) on 16 vCPUs (AMD EPYC), summing to 13 min.", "HSE06 single point, 3 runs: from 23 s (34 atoms, 16 k-points) to 3.7 min (68 atoms, 9 k-points, cell with vacuum) on 16 vCPUs (AMD EPYC), summing to 7.7 min.", "r²SCAN single point with band energies (34 atoms, 16 k-points, bands at 1 k-point): 12 s on 4 vCPUs (Intel Xeon).", "r²SCAN single point with band energies (170 atoms, 12 k-points, bands at 14 k-points, cell with vacuum): 6.2 min on 16 vCPUs (AMD EPYC).", "Together these used 41 vCPU-hours.", "These runs were for 6 cuts of its faces together."]}}